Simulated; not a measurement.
{"formula": "Sr2MgRh4Sn3", "space_group": "P-4m2", "property": "optical response and colour of a metal", "method": {"name": "r²SCAN", "program": "dft", "known_error": "In our tests on 21 metals, its reflectance near 633 nm missed the measured one by 4 percentage points in the median, but by 19 to 28 in copper, TiN and AuAl₂, and in an earlier test by 38 in VN."}, "notes": ["The spectrum is that of independent particles, without local fields or spin–orbit coupling. The free electrons' damping isn't calculated, but taken as 0.1 eV. The transitions between bands are smeared by 0.1 eV, and their lifetimes, which would smooth peaks and dips, are left out.", "A reflectance is a flat surface's at normal incidence, and the colour is that of its mirror reflection in daylight. They and ε are means over polarisations. The film is free-standing and has that mean ε, and the sunlight is AM1.5G. The sphere is far smaller than the wavelength, and a value for a range is a mean over photon energy. The dip is the lowest clear local minimum from 390 to 750 nm, and its place is only rough.", "The lowest plasmon is taken as the first energy at which ε₁ rises through zero with an ε₂ under 2, or under 5 if that zero is sharp. The strongest peak of energy loss can lie far higher. Over 8 eV ε₁ often grazes zero, so the plasmon can be many eV wide, and another zero could have counted. Its energy hasn't been tested against measurement."], "structure": {"cell": {"a": 4.456, "c": 10.977}, "sites": [["Sr", "2g", 0, 0.5, 0.2539], ["Mg", "1a", 0, 0, 0], ["Rh", "1c", 0.5, 0.5, 0.5], ["Rh", "1d", 0, 0, 0.5], ["Rh", "2g", 0, 0.5, 0.8672], ["Sn", "1b", 0.5, 0.5, 0], ["Sn", "2g", 0, 0.5, 0.6259]], "relaxed_in": "r²SCAN", "starting_structure": "a calculated one from the Alexandria database"}, "values": {"unscreened_plasma_energy_of_free_electrons_eV": 3.7, "least_unscreened_plasma_energy_over_polarisations_eV": 3.48, "polarisation_of_plasmon_and_onset": "none, as they are those of the mean ε", "lowest_plasmon_eV": 12.47, "interband_onset_eV": null, "reflectance_percent": {"450 nm": 57, "550 nm": 53, "633 nm": 58, "650 nm": 59}, "permittivity_at_633_nm": {"ε1": -5.4, "ε2": 15}, "dip_in_reflectance": {"wavelength_nm": 560, "reflectance_percent": 53}, "interband_ε2": {"0.5 eV": 65, "0.75 eV": 46, "1 eV": 35, "1.25 eV": 27, "1.5 eV": 19, "2 eV": 15, "3 eV": 7.7, "5 eV": 4.2}, "plasmonic_quality_−ε1/ε2_at_633_nm": 0.35, "colour_CIELAB": {"L*": 79, "a*": 2, "b*": -1, "C*": 2}, "sunlight_absorbed_by_an_opaque_piece_percent": 40, "daylight_through_a_10_nm_film_percent": 30, "width_of_hyperbolic_range_eV": 0.0, "absorption_of_a_small_sphere_in_water_um2_per_um3": {"400 to 700 nm": 24, "700 to 1350 nm": 5.8}, "mean_interband_ε2_from_800_to_2500_nm": 37}, "ground_state": {"method": "r²SCAN", "program": "dft", "energy_above_hull_meV_per_atom": 34, "magnetic_order": "none"}, "notes_on_the_results": {"notes": ["The free electrons' plasma energy is 3.70 eV (3.8 across c and 3.5 along c). The mean ε₁ first rises through zero at 4.51 eV, but with an ε₂ of 4.4 that is too damped to count as a plasmon. With such a loss a zero counts only if its width is under a fifth of its energy, and this one's width is 3.83 eV. The lowest zero that is sharp, or has little loss, is the plasmon at 12.47 eV.", "The mean ε₂ of the transitions between bands is already over 1 at 0.3 eV, the lowest energy that is looked at, so no onset is given. A clear window, in which it stays under 1 just above the plasmon, is looked for only where the plasmon lies under 5 eV.", "At 633 nm, depending on the polarisation, it reflects 57% across c and 59% along c, a contrast of 2 points.", "The absorption of a small sphere of it in water has no strong, clear peak between 0.5 and 5 eV, but rises to 72 μm² per μm³ by 5 eV. The sphere's plasmon needs ε₁ near −3.5 and a small ε₂.", "From 4.01 eV to 5.88 eV, ε₁ is negative for one polarisation and positive for another, and that is the widest of several such stretches. But to count as hyperbolic it has to be larger in size than ε₂ in both, and no such range is 0.05 eV wide. Within that stretch it comes nearest at 5.40 eV, where ε is 1.1 + 3.2i across c and −1.1 + 4.2i along c."]}, "run_times": {"this_property": ["r²SCAN single point with independent-particle optics (10 atoms, 294 k-points, 147-point k-mesh for the optics, 166 bands, k·p interpolation between the k-points): 1.9 min on 4 vCPUs (AMD EPYC)."]}}